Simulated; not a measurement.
{"formula": "Ga2SiTe", "space_group": "I-42d", "property": "Raman spectrum", "method": {"name": "harmonic modes at Γ, from force constants by displacements in r²SCAN+rVV10, and Born charges and Raman tensors by perturbation theory in r²SCAN, with Placzek's formula for a powder's areas at 532 nm and 300 K, off resonance", "program": "The DFT code, with our own scripts for the modes, their symmetries and their areas", "known_error": "In our tests on 40 insulators, half of 110 measured Raman lines were met within 1.4%, and nine in ten within 7%; the line of largest area was the one that is measured strongest in 8 of 10 crystals (whose spectra we took from memory), and no efficiency was set against a measured one."}, "notes": ["Strongest means of largest area. Widths aren't calculated, and a narrow line may stand taller.", "Only a few kinds of bond are examined in naming a mode's motion, so it may also stretch others.", "Polar modes are given at their transverse frequencies, with only the Raman area that is scattered within about 15 cm⁻¹ of those. Their longitudinal and oblique waves scatter at other frequencies, and are left out of the lines, the total and the shares.", "Stability away from Γ wasn't calculated.", "The values leave out spin–orbit coupling.", "The remaining notes are on the crystal's structure and ground state.", "Without spin–orbit coupling, a narrow gap in r²SCAN+rVV10 of a compound of Sb, Te, Hg or Tl can be too wide as well as too narrow.", "With spin–orbit coupling a gap in r²SCAN+rVV10 is usually too narrow, so it needn't be nearer the real one than the gap without."], "caution": "Some of these results are doubtful; see the notes after them.", "structure": {"cell": {"a": 5.882, "c": 11.786}, "sites": [["Ga", "8d", 0.2003, 0.25, 0.125], ["Si", "4a", 0, 0, 0], ["Te", "4b", 0, 0, 0.5]], "relaxed_in": "r²SCAN+rVV10", "starting_structure": "a calculated one from the Alexandria database"}, "values": {"lines_allowed_by_symmetry": 13, "strongest_line_cm-1": 337, "strongest_line_percent_of_area": 38, "strongest_line_efficiency_1e-9_per_cm_per_sr": 2300, "total_efficiency_1e-9_per_cm_per_sr": 6100, "lines": [{"frequency_cm-1": 63, "symmetry": "E", "area_percent_of_strongest": "<1", "kinetic_energy_and_motion": "Ga 56%, Te 42%"}, {"frequency_cm-1": 95, "symmetry": "B1", "area_percent_of_strongest": 9, "kinetic_energy_and_motion": "Te 51%, Ga 45%"}, {"frequency_cm-1": 106, "symmetry": "E", "area_percent_of_strongest": 3, "kinetic_energy_and_motion": "Ga 77%, Si 18%"}, {"frequency_cm-1": 109, "symmetry": "B2", "area_percent_of_strongest": "<1", "kinetic_energy_and_motion": "Ga 64%, Te 20%, Si 16%"}, {"frequency_cm-1": 152, "symmetry": "E", "area_percent_of_strongest": 8, "kinetic_energy_and_motion": "Te 57%, Ga 37%"}, {"frequency_cm-1": 156, "symmetry": "B1", "area_percent_of_strongest": 2, "kinetic_energy_and_motion": "Te 49%, Ga 47%"}, {"frequency_cm-1": 160, "symmetry": "B2", "area_percent_of_strongest": "<1", "kinetic_energy_and_motion": "Ga 63%, Te 37%"}, {"frequency_cm-1": 166, "symmetry": "E", "area_percent_of_strongest": "<1", "kinetic_energy_and_motion": "Te 54%, Ga 45%"}, {"frequency_cm-1": 178, "symmetry": "A1", "area_percent_of_strongest": 41, "kinetic_energy_and_motion": "Ga 100%"}, {"frequency_cm-1": 337, "symmetry": "E", "area_percent_of_strongest": 100, "kinetic_energy_and_motion": "Si 87%; stretches Ga–Si"}, {"frequency_cm-1": 376, "symmetry": "B1", "area_percent_of_strongest": 6, "kinetic_energy_and_motion": "Si 93%; stretches Ga–Si"}, {"frequency_cm-1": 390, "symmetry": "E", "area_percent_of_strongest": 48, "kinetic_energy_and_motion": "Si 75%, Ga 25%; stretches Ga–Si"}, {"frequency_cm-1": 412, "symmetry": "B2", "area_percent_of_strongest": 47, "kinetic_energy_and_motion": "Si 74%, Ga 26%; stretches Ga–Si"}], "optical_modes_by_where_symmetry_allows_them": {"Raman": "A1 + 3B1", "Raman and infrared": "3B2 + 6E", "neither Raman nor infrared": "2A2"}, "mean_electronic_permittivity": 12.21}, "ground_state": {"method": "r²SCAN+rVV10", "program": "dft", "energy_above_hull_meV_per_atom": 28, "magnetic_order": "none"}, "notes_on_the_results": {"notes": ["With a least direct gap of only 1.18 eV in r²SCAN+rVV10, the Raman strengths are rough, and in our test a gap of 1.2 eV gave ZnO the wrong strongest line. They grow fast as a gap narrows, so any error in the gap shows in them, and a laser of 2.33 eV that is near the real gap, or above it, gives other strengths, by resonance."]}, "run_times": {"this_property": ["r²SCAN+rVV10 finite-difference Γ-point phonons with their ground state (8 atoms, 147 k-points): 37 s on 16 vCPUs (AMD EPYC).", "r²SCAN DFPT permittivity and Born charges with their ground state (8 atoms, 147 k-points, 8×8×8 k-mesh for the density and further k-points of its own for the field's response): 2.3 min on 4 vCPUs (AMD EPYC 9R45).", "r²SCAN DFPT Raman tensors and χ⁽²⁾ with their ground state (8 atoms, 4×4×4 k-mesh, 9×9×9 k-mesh for the density and further k-points of its own for the field's response): 15 min on 16 vCPUs (AMD EPYC).", "Together these used 4.3 vCPU-hours."]}}